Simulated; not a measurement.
{"formula": "YBiO2Br2", "space_group": "P4mm", "property": "refractive index and optical absorption", "method": {"name": "r²SCAN+rVV10 by independent particles, moved to HSE06's gap, without excitons, local fields, phonons or spin–orbit coupling", "program": "dft", "known_error": "In our tests on 54 crystals with direct gaps over 1.2 eV, it missed the refractive index measured below the gap by 3% on average, while Abbe numbers were about a quarter too high, and absorption near the edge was often only half the measured."}, "notes": ["Local fields would lower the index and the absorption most for light polarised perpendicular to its layers. In our tests on four layered semiconductors, that index less the one within the layers was 0.2 to 0.6 too high, so a large birefringence may be half the real one, and a small one many times too small or of the wrong sign. If p, d or f levels of Bi form a band edge, spin–orbit coupling mixes them, which can shrink the spread between polarisations.", "The onsets share the error of HSE06's gap. In our tests on 56 compounds of Tl, Pb or Bi, HSE06 without spin–orbit coupling missed the measured gap by 0.5 eV on average, and was usually too wide.", "The remaining notes are on the crystal's structure and ground state.", "Without spin–orbit coupling, a wide gap in r²SCAN+rVV10 of an oxide of Bi is typically within about 10% of the measured edge of absorption.", "With spin–orbit coupling a gap in r²SCAN+rVV10 is usually too narrow, so it needn't be nearer the real one than the gap without."], "caution": "Some of these results are doubtful; see the notes after them.", "structure": {"cell": {"a": 3.877, "c": 8.125}, "sites": [["Y", "1a", 0, 0, 0], ["Bi", "1b", 0.5, 0.5, 0.2921], ["O", "2c", 0.5, 0, 0.1398], ["Br", "1a", 0, 0, 0.4929], ["Br", "1b", 0.5, 0.5, 0.81]], "relaxed_in": "r²SCAN+rVV10", "starting_structure": "a calculated one from the Open Quantum Materials Database"}, "values": {"refractive_index_at_long_wavelengths": 2.24, "electronic_permittivity": 5.0, "refractive_index_at_589_nm": 2.31, "refractive_index_at_589_nm_by_polarisation": {"across c": 2.36, "along c": 2.22}, "birefringence_at_long_wavelengths": 0.127, "birefringence_at_589_nm": 0.142, "abbe_number": 22, "onset_of_direct_absorption_at_1_per_μm_eV": 3.92, "onset_above_band_gap_eV": 0.48, "onset_of_direct_absorption_at_10_per_μm_eV": 4.8, "direct_absorption_at_589_nm_per_μm": 0, "efficiency_of_an_ideal_solar_cell_0.5_μm_thick_by_direct_absorption_percent": 0.1}, "ground_state": {"method": "r²SCAN+rVV10", "program": "dft", "energy_above_hull_meV_per_atom": 18, "magnetic_order": "none"}, "notes_on_the_results": {"notes": ["Every transition is moved up by 0.58 eV, which makes the least direct gap 3.79 eV, as in HSE06. The band gap in HSE06 is 3.44 eV, and without phonons nothing is absorbed between the two.", "The transition across r²SCAN+rVV10's least direct gap, at Z, is allowed: its Kane energy 2|p|²/m is 1.89 eV, as a mean over polarisations (0.00 across c and 5.7 along c).", "Some polarisation reaches 1 per μm at 3.80 eV, and at 4.11 eV all of them do, a spread of 0.31 eV. By axis, it is first reached at 4.11 eV across c and 3.80 eV along c.", "Up to 11 eV, the mean ε₂, smoothed by 0.1 eV, has a peak of 10 at 6.4 eV.", "Spin–orbit coupling, which is left out, narrows the least direct gap by 0.48 eV, and may move the onsets by as much. A solar cell's efficiency could be far from this one.", "The remaining notes are on the crystal's structure and ground state.", "The crystal lies 18 meV per atom above another structure of this formula, one from our own calculations in space group P2_1/m."]}, "run_times": {"this_property": ["HSE06 single point with band energies (6 atoms, 72 k-points, bands at 4 k-points): 16 s on 16 vCPUs (Intel Xeon).", "r²SCAN+rVV10 single point with independent-particle optics (6 atoms, 128 k-points, 56 bands, k·p interpolation between the k-points): 44 s on 4 vCPUs (Intel Xeon).", "r²SCAN+rVV10 single point with independent-particle optics (6 atoms, 128 k-points, 1 k-point for the optics, 17 empty bands): 22 s on 4 vCPUs (Intel Xeon).", "Together these used 8.7 vCPU-minutes."]}}